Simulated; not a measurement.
{"formula": "Ho", "space_group": "P6_3/mmc", "property": "relaxed structure and ground state", "method": {"name": "PBE+D3", "program": "our DFT code", "in_general": "The crystal is relaxed with density functional theory in our DFT code, a plane-wave PAW code, using PBE+D3, with spin. That is PBE, a GGA functional, with the D3(BJ) correction for dispersion forces. DFT starts from a learned potential's guess (PET-MAD or PET-OMat) where that lies near the starting structure, and from the starting structure too where the guess goes far. A few collinear magnetic orders are tried wherever a moment survives, and the relaxation keeps the starting symmetry unless such an order lowers it. All this is at 0 K, for perfectly ordered crystals, without zero-point energy, spin–orbit coupling or a Hubbard U.", "caveats": ["Holding 4f in the core can leave false steps in formation energy against La and Lu, which keep it in the valence. We haven't measured them in PBE+D3. A frozen 4f shell overstates the lanthanides' contraction. In our r²SCAN tests against measured cells, insulators' volumes were typically 2% too large with Pr or Nd and 1 to 2% too small with Dy to Tm, against 0.5% too large with Y, La or Lu.", "Our PAW files hold the 4f electrons of Ho in the core, as those of a trivalent ion, so its 4f moments and levels are left out unless a method treats that shell by name."]}, "notes": ["Ho is calculated as trivalent, with its 4f electrons held in the core, so their moment and levels are left out. Its PAW file is pslibrary's, regenerated by Quantum ESPRESSO 7.5's atomic code with an added f projector that was set by agreement with VASP.", "Holding 4f in the core can leave false steps in formation energy against La and Lu, which keep it in the valence. We haven't measured them in PBE+D3. A frozen 4f shell overstates the lanthanides' contraction. In our r²SCAN tests against measured cells, insulators' volumes were typically 2% too large with Pr or Nd and 1 to 2% too small with Dy to Tm, against 0.5% too large with Y, La or Lu."], "values": {"volume_Å3_per_atom": 30.07, "density_g_per_cm3": 9.11, "formation_energy_eV_per_atom": 0.0, "band_gap_eV": 0.0, "magnetic_order_without_4f_moments": "none"}, "structure": {"cell": {"a": 3.548, "c": 5.516}, "sites": [["Ho", "2c", "1/3", "2/3", 0.25]], "relaxed_in": "PBE+D3", "starting_structure": "a measured one from the Crystallography Open Database", "before_relaxation": {"space_group": "P6_3/mmc", "cell": {"a": 3.577, "c": 5.616}, "sites": [["Ho", "2c", "1/3", "2/3", 0.25]]}}, "measured": ["Measured at an unlisted temperature: a = 3.577 Å and c = 5.616 Å (Spedding et al., Acta Crystallographica, 1956; COD 9010994). The relaxed volume is 3.4% smaller."], "notes_on_the_results": {"notes": ["Relaxed Ho: space group P6_3/mmc, 2 atoms in the primitive cell, 30.07 Å³ per atom, 9.11 g/cm³", "Neighbours: Ho has 12 Ho (6 at 3.44 and 6 at 3.55 Å) [anticuboctahedron].", "Formation energy: 0.000 eV per atom, from hcp Ho (space group P6_3/mmc).", "Magnetism: no moments. No lower state came from starting with parallel or opposed spins. Ho's 4f moment is left out, since its 4f electrons are held in the core.", "Band gap (PBE+D3): none, so it is a metal. The density of states at the Fermi level, averaged over about 0.1 eV, is 1.73 per eV per atom."]}, "run_times": {"this_calculation": ["Our DFT code, PBE+D3 single point, 6 runs: from 2 s (2 atoms, 196 k-points, spin-polarised) to 14 s (4 atoms, 576 k-points, spin-polarised, light settings) on 4 vCPUs, summing to 44 s.", "Our DFT code, PBE+D3 relaxation, 2 runs (2 atoms): 6 s (1,764 k-points, 6 steps) and 9 s (4,332 k-points, 4 steps) on 4 vCPUs (AMD EPYC).", "Our DFT code, PBE+D3 single point with band energies (2 atoms, 847 k-points, bands at 300 k-points): 3 s on 4 vCPUs (AMD EPYC).", "s-dftd3, D3 dispersion energies at several volumes (2 atoms): 1 s on 4 vCPUs (AMD EPYC).", "Together these used 4.2 vCPU-minutes."]}}